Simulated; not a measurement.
{"formula": "BaAg4Cu3F12", "space_group": "Im-3", "property": "refractive index and optical absorption", "method": {"name": "r²SCAN by independent particles, moved to HSE06's gap, without excitons, local fields, phonons or spin–orbit coupling", "program": "dft", "known_error": "We have no test on magnets, and in our tests on 54 other crystals with direct gaps over 1.2 eV, it missed the refractive index measured below the gap by 3% on average."}, "notes": ["The onsets share the error of HSE06's gap. In our tests on 44 magnetic insulators of 3d metals, HSE06 missed the measured gap, mostly an edge of absorption, by 0.7 eV on average, and was usually too wide.", "The remaining notes are on the crystal's structure and ground state.", "r²SCAN can choose the wrong magnetic order, or give one to a crystal that really has none."], "caution": "Some of these results are doubtful; see the notes after them.", "values": {"refractive_index_at_long_wavelengths": 1.69, "electronic_permittivity": 2.85, "refractive_index_at_589_nm": 1.75, "abbe_number": 12, "onset_of_direct_absorption_at_1_per_μm_eV": 3.12, "onset_above_band_gap_eV": 0.05, "onset_of_direct_absorption_at_10_per_μm_eV": 3.21, "direct_absorption_at_589_nm_per_μm": 0, "efficiency_of_an_ideal_solar_cell_0.5_μm_thick_by_direct_absorption_percent": 3.2}, "structure": {"cell": {"a": 8.419}, "sites": [["Ag", "8c", 0.25, 0.25, 0.25], ["Ba", "2a", 0, 0, 0], ["Cu", "6b", 0, 0.5, 0.5], ["F", "24g", 0, 0.1493, 0.3318]], "relaxed_in": "r²SCAN", "starting_structure": "a calculated one from the Alexandria database"}, "ground_state": {"method": "r²SCAN", "program": "dft", "energy_above_hull_meV_per_atom": 92, "magnetic_order": "ferromagnetic", "kind_of_order_is_decided_in_this_method": false}, "notes_on_the_results": {"notes": ["Every transition is moved up by 2.10 eV, which makes the least direct gap 3.12 eV, as in HSE06. The band gap in HSE06 is 3.07 eV, and without a phonon or the flip of a spin nothing is absorbed between the two.", "The transition across r²SCAN's least direct gap, at H, is weak: its Kane energy 2|p|²/m is 0.11 eV, as a mean over polarisations. Several states lie at each end, and the Kane energy is summed over those at one end. No transition at that point up to 3.0 eV higher has a mean Kane energy of 1 eV. But absorption is strong just above that gap, so the transition across the least direct gap doesn't describe the edge.", "Up to 10 eV, the mean ε₂, smoothed by 0.1 eV, has 5 peaks, of which the lowest in energy and the most prominent are 2.1 at 3.9 eV, 0.93 at 4.7 eV, 1.0 at 6.9 eV and 2.5 at 8.2 eV.", "Sunlight (AM1.5G) offers 1.5 mA/cm² above the band gap of 3.07 eV, of which a film 500 nm thick on a mirror, with no reflection at its front, absorbs 1.3. With only the radiative loss of a perfect absorber with that gap, a film's efficiency would be 3.2%. That is as uncertain as the absorption near the edge.", "The shift exceeds the gap that it corrects, so the strength of the absorption near the edge is uncertain. Where that absorption is strong, the index is uncertain too, even at long wavelengths. In a magnet one shift for all transitions is crude, and those within an ion's own shell, which colour many such crystals, are missing.", "The remaining notes are on the crystal's structure and ground state.", "The magnetic order is undecided, since the lowest states are too close to rank with confidence.", "The gap depends on the order: in r²SCAN and on the same k-points, another state, with opposed spins and no net moment, has a gap that is 0.12 eV wider.", "Without a U, the gap in r²SCAN of a compound with moments on an open d shell can be several times too narrow."]}, "run_times": {"this_property": ["HSE06 single point with band energies (20 atoms, 3×3×3 k-mesh, bands at 3 k-points, spin-polarised): 46 s on 16 vCPUs (AMD EPYC).", "r²SCAN single point with independent-particle optics (20 atoms, 6×6×6 k-mesh, 183 bands, k·p interpolation between the k-points, spin-polarised): 49 s on 16 vCPUs (AMD EPYC).", "r²SCAN single point with independent-particle optics (20 atoms, 6×6×6 k-mesh, 1 k-point for the optics, 32 empty bands, spin-polarised): 29 s on 16 vCPUs (AMD EPYC).", "Together these used 33 vCPU-minutes."]}}